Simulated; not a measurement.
{"material": "amorphous Hf₀.₇Si₀.₃O₁.₄₅N₀.₃₆ on GaN", "family": "amorphous insulators on GaN and silicon carbide", "design": {"channel": "GaN", "host": "Hf", "guest": "Si", "share": 0.3, "nitrogen": 0.2}, "what": "one periodic stack of amorphous Hf₀.₇Si₀.₃O₁.₄₅N₀.₃₆ and GaN(0001), with two interfaces", "formula": "Ga120Hf28H18N136O65Si12", "method": "Quenched from the melt with the learned potential PET-MAD, and partly relaxed in r²SCAN with the channel's inner planes held. The barriers use this stack's line-up, HSE06 edges for the channel, and dielectric-dependent PBE0 edges for the vibrating glass. The channel is two mirrored halves, whose backs are capped with hydrogen and face each other across a gap.", "check_against_measurements": {"summary": "Barriers for holes were compared with 18 photoemission values from three groups, mostly of simple oxides on GaN. A change of insulator within one group's values was 0.63 eV off, against 1.03 eV for predicting no change, but among the metal oxides alone it was hardly better than predicting no change. Barriers for electrons failed the same check (1.6 eV off, no better than no change), and oxynitrides, the interface's own dipole and the other properties are unchecked.", "properties": {"barrier for holes": {"bar": "missed, with an error in a change of 0.63 eV, where 0.5 was allowed and predicting no change gives 1.03", "least_change_taken_as_resolved": "0.65 eV"}}, "failed": {"barrier for electrons": "an error in a change of 1.63 eV, against a bar of 0.50 and 1.60 for predicting no change"}}, "known_limit": "Against 12 measured cases on GaN and SiC, ten of this method's conduction edges were within about 0.8 eV, as often high as low. MgO's was about 3 eV too low, and that of an oxide of Al and Ti 1.5 eV too high. So a change in the barrier for electrons between insulators was no better than predicting none.", "caveats": ["By our own rule, a cell is partly crystallised if its cations' strongest Bragg peak is over half a perfect crystal's. Glassy ones have 0.15 to 0.4 of it, and some lie between.", "The hybrid's gaps of these glasses can miss those of real films by about 2 eV either way. Silica's is 9.9 eV against a measured 8.9 (Afanas'ev and Stesmans, 2000), and MgO's barriers on GaN are 2.3 eV for holes and 0.1 for electrons, against a measured 1.2 and 2.8 (Supardan and colleagues, 2019)."], "against_photoemission": "This very pair wasn't compared. In the check's HfO₂ on GaN, the barrier for holes is 0.31 eV above the median of 2 series of measurements (whose values span 1.3 eV). Nitrogen moves the valence edge, and this design may miss by another amount.", "quench_ps": 13.8, "partly_crystallised": false, "strongest_bragg_peak_of_the_cations": 0.23, "barriers_ev": {"electrons": 2.311, "holes": -0.2}, "r2scan_gap_at_one_k_point_ev": 1.297, "largest_force_left_ev_angstrom": 0.088, "structure_from_learned_potential": {"lattice_angstrom": [[9.567, 5.524, 0.0], [-9.567, 5.524, 0.0], [0.0, 0.0, 46.91]], "sites_fractional": [["Ga", 0.0094, 0.5044, 0.5985], ["Ga", 0.1707, 0.8334, 0.5949], ["Ga", 0.997, 0.9908, 0.6012], ["Ga", 0.1662, 0.3279, 0.5989], ["Ga", 0.3385, 0.6674, 0.5986], ["Ga", 0.3333, 0.1639, 0.598], ["Ga", 0.5019, 0.4949, 0.5948], ["Ga", 0.6704, 0.834, 0.5979], ["Ga", 0.5048, 0.0027, 0.5978], ["Ga", 0.6715, 0.3335, 0.6003], ["Ga", 0.8321, 0.6627, 0.5971], ["Ga", 0.8388, 0.1682, 0.6017], ["N", 0.174, 0.668, 0.5832], ["N", 0.3362, 0.0003, 0.5839], ["N", 0.1621, 0.1585, 0.5854], ["N", 0.3329, 0.4967, 0.5848], ["N", 0.5039, 0.8338, 0.5846], ["N", 0.504, 0.329, 0.5839], ["N", 0.669, 0.6664, 0.5838], ["N", 0.8371, 0.0012, 0.5859], ["N", 0.6755, 0.1707, 0.5849], ["N", 0.8382, 0.4992, 0.5852], ["N", 0.9999, 0.8294, 0.5845], ["N", 0.0021, 0.334, 0.5854], ["Ga", 0.1675, 0.6662, 0.5422], ["Ga", 0.3345, 0.0008, 0.5424], ["Ga", 0.1654, 0.1651, 0.5435], ["Ga", 0.3322, 0.4993, 0.5429], ["Ga", 0.5003, 0.8334, 0.5429], ["Ga", 0.5009, 0.3319, 0.5426], ["Ga", 0.6673, 0.6673, 0.5422], ["Ga", 0.8345, 0.0012, 0.5437], ["Ga", 0.669, 0.168, 0.5435], ["Ga", 0.8337, 0.4991, 0.5432], ["Ga", 0.9996, 0.8335, 0.5427], ["Ga", 0.9996, 0.3328, 0.5436], ["N", 0.0, 0.5, 0.5291], ["N", 0.1667, 0.8333, 0.5291], ["N", 0.0, 0.0, 0.5291], ["N", 0.1667, 0.3333, 0.5291], ["N", 0.3333, 0.6667, 0.5291], ["N", 0.3333, 0.1667, 0.5291], ["N", 0.5, 0.5, 0.5291], ["N", 0.6667, 0.8333, 0.5291], ["N", 0.5, 0.0, 0.5291], ["N", 0.6667, 0.3333, 0.5291], ["N", 0.8333, 0.6667, 0.5291], ["N", 0.8333, 0.1667, 0.5291], ["Ga", 0.0, 0.5, 0.4874], ["Ga", 0.1667, 0.8333, 0.4874], ["Ga", 0.0, 0.0, 0.4874], ["Ga", 0.1667, 0.3333, 0.4874], ["Ga", 0.3333, 0.6667, 0.4874], ["Ga", 0.3333, 0.1667, 0.4874], ["Ga", 0.5, 0.5, 0.4874], ["Ga", 0.6667, 0.8333, 0.4874], ["Ga", 0.5, 0.0, 0.4874], ["Ga", 0.6667, 0.3333, 0.4874], ["Ga", 0.8333, 0.6667, 0.4874], ["Ga", 0.8333, 0.1667, 0.4874], ["N", 0.1667, 0.6667, 0.4737], ["N", 0.3333, 1.0, 0.4737], ["N", 0.1667, 0.1667, 0.4737], ["N", 0.3333, 0.5, 0.4737], ["N", 0.5, 0.8333, 0.4737], ["N", 0.5, 0.3333, 0.4737], ["N", 0.6667, 0.6667, 0.4737], ["N", 0.8333, 1.0, 0.4737], ["N", 0.6667, 0.1667, 0.4737], ["N", 0.8333, 0.5, 0.4737], ["N", 0.0, 0.8333, 0.4737], ["N", 1.0, 0.3333, 0.4737], ["Ga", 0.1667, 0.6667, 0.432], ["Ga", 0.3333, 1.0, 0.432], ["Ga", 0.1667, 0.1667, 0.432], ["Ga", 0.3333, 0.5, 0.432], ["Ga", 0.5, 0.8333, 0.432], ["Ga", 0.5, 0.3333, 0.432], ["Ga", 0.6667, 0.6667, 0.432], ["Ga", 0.8333, 1.0, 0.432], ["Ga", 0.6667, 0.1667, 0.432], ["Ga", 0.8333, 0.5, 0.432], ["Ga", 0.0, 0.8333, 0.432], ["Ga", 1.0, 0.3333, 0.432], ["N", 0.0, 0.5, 0.4184], ["N", 0.1667, 0.8333, 0.4184], ["N", 0.0, 0.0, 0.4184], ["N", 0.1667, 0.3333, 0.4184], ["N", 0.3333, 0.6667, 0.4184], ["N", 0.3333, 0.1667, 0.4184], ["N", 0.5, 0.5, 0.4184], ["N", 0.6667, 0.8333, 0.4184], ["N", 0.5, 0.0, 0.4184], ["N", 0.6667, 0.3333, 0.4184], ["N", 0.8333, 0.6667, 0.4184], ["N", 0.8333, 0.1667, 0.4184], ["Ga", 0.0, 0.5, 0.3767], ["Ga", 0.1667, 0.8333, 0.3767], ["Ga", 0.0, 0.0, 0.3767], ["Ga", 0.1667, 0.3333, 0.3767], ["Ga", 0.3333, 0.6667, 0.3767], ["Ga", 0.3333, 0.1667, 0.3767], ["Ga", 0.5, 0.5, 0.3767], ["Ga", 0.6667, 0.8333, 0.3767], ["Ga", 0.5, 0.0, 0.3767], ["Ga", 0.6667, 0.3333, 0.3767], ["Ga", 0.8333, 0.6667, 0.3767], ["Ga", 0.8333, 0.1667, 0.3767], ["N", 0.1667, 0.6667, 0.363], ["N", 0.3333, 1.0, 0.363], ["N", 0.1667, 0.1667, 0.363], ["N", 0.3333, 0.5, 0.363], ["N", 0.5, 0.8333, 0.363], ["N", 0.5, 0.3333, 0.363], ["N", 0.6667, 0.6667, 0.363], ["N", 0.8333, 1.0, 0.363], ["N", 0.6667, 0.1667, 0.363], ["N", 0.8333, 0.5, 0.363], ["N", 0.0, 0.8333, 0.363], ["N", 1.0, 0.3333, 0.363], ["H", 0.3333, 1.0, 0.3413], ["H", 0.1667, 0.1667, 0.3413], ["H", 0.3333, 0.5, 0.3413], ["H", 0.5, 0.8333, 0.3413], ["H", 0.6667, 0.6667, 0.3413], ["H", 0.6667, 0.1667, 0.3413], ["H", 0.8333, 0.5, 0.3413], ["H", 0.0, 0.8333, 0.3413], ["H", 1.0, 0.3333, 0.3413], ["Ga", 0.9937, 0.5012, 0.998], ["Ga", 0.167, 0.8357, 0.9973], ["Ga", 0.0047, 0.0081, 0.9985], ["Ga", 0.1716, 0.3361, 0.0069], ["Ga", 0.3399, 0.677, 0.9953], ["Ga", 0.3355, 0.1665, 0.0022], ["Ga", 0.5022, 0.5039, 0.0016], ["Ga", 0.6669, 0.8313, 0.9999], ["Ga", 0.5029, 0.0031, 0.002], ["Ga", 0.666, 0.3411, 0.0019], ["Ga", 0.8348, 0.6696, 0.0007], ["Ga", 0.8334, 0.1678, 0.0065], ["N", 0.1662, 0.6671, 0.0103], ["N", 0.3311, 0.9966, 0.0142], ["N", 0.1696, 0.1699, 0.0153], ["N", 0.3335, 0.5088, 0.0131], ["N", 0.503, 0.8354, 0.0142], ["N", 0.499, 0.336, 0.0155], ["N", 0.6691, 0.6674, 0.015], ["N", 0.8347, 0.0012, 0.0132], ["N", 0.6693, 0.1733, 0.0138], ["N", 0.8347, 0.5025, 0.0156], ["N", 0.0047, 0.841, 0.012], ["N", 0.0023, 0.3366, 0.0127], ["Ga", 0.1675, 0.6673, 0.0536], ["Ga", 0.332, 0.9983, 0.0555], ["Ga", 0.1671, 0.1655, 0.0566], ["Ga", 0.3357, 0.504, 0.0557], ["Ga", 0.5001, 0.8325, 0.0552], ["Ga", 0.5, 0.3339, 0.0562], ["Ga", 0.6676, 0.6665, 0.0558], ["Ga", 0.8332, 0.9978, 0.0558], ["Ga", 0.6651, 0.1674, 0.0563], ["Ga", 0.8337, 0.5007, 0.056], ["Ga", 0.0015, 0.8343, 0.0545], ["Ga", 0.0004, 0.3356, 0.0565], ["N", 0.0, 0.5, 0.069], ["N", 0.1667, 0.8333, 0.069], ["N", 0.0, 0.0, 0.069], ["N", 0.1667, 0.3333, 0.069], ["N", 0.3333, 0.6667, 0.069], ["N", 0.3333, 0.1667, 0.069], ["N", 0.5, 0.5, 0.069], ["N", 0.6667, 0.8333, 0.069], ["N", 0.5, 0.0, 0.069], ["N", 0.6667, 0.3333, 0.069], ["N", 0.8333, 0.6667, 0.069], ["N", 0.8333, 0.1667, 0.069], ["Ga", 0.0, 0.5, 0.1107], ["Ga", 0.1667, 0.8333, 0.1107], ["Ga", 0.0, 0.0, 0.1107], ["Ga", 0.1667, 0.3333, 0.1107], ["Ga", 0.3333, 0.6667, 0.1107], ["Ga", 0.3333, 0.1667, 0.1107], ["Ga", 0.5, 0.5, 0.1107], ["Ga", 0.6667, 0.8333, 0.1107], ["Ga", 0.5, 0.0, 0.1107], ["Ga", 0.6667, 0.3333, 0.1107], ["Ga", 0.8333, 0.6667, 0.1107], ["Ga", 0.8333, 0.1667, 0.1107], ["N", 0.1667, 0.6667, 0.1244], ["N", 0.3333, 1.0, 0.1244], ["N", 0.1667, 0.1667, 0.1244], ["N", 0.3333, 0.5, 0.1244], ["N", 0.5, 0.8333, 0.1244], ["N", 0.5, 0.3333, 0.1244], ["N", 0.6667, 0.6667, 0.1244], ["N", 0.8333, 1.0, 0.1244], ["N", 0.6667, 0.1667, 0.1244], ["N", 0.8333, 0.5, 0.1244], ["N", 0.0, 0.8333, 0.1244], ["N", 1.0, 0.3333, 0.1244], ["Ga", 0.1667, 0.6667, 0.1661], ["Ga", 0.3333, 1.0, 0.1661], ["Ga", 0.1667, 0.1667, 0.1661], ["Ga", 0.3333, 0.5, 0.1661], ["Ga", 0.5, 0.8333, 0.1661], ["Ga", 0.5, 0.3333, 0.1661], ["Ga", 0.6667, 0.6667, 0.1661], ["Ga", 0.8333, 1.0, 0.1661], ["Ga", 0.6667, 0.1667, 0.1661], ["Ga", 0.8333, 0.5, 0.1661], ["Ga", 0.0, 0.8333, 0.1661], ["Ga", 1.0, 0.3333, 0.1661], ["N", 0.0, 0.5, 0.1797], ["N", 0.1667, 0.8333, 0.1797], ["N", 0.0, 0.0, 0.1797], ["N", 0.1667, 0.3333, 0.1797], ["N", 0.3333, 0.6667, 0.1797], ["N", 0.3333, 0.1667, 0.1797], ["N", 0.5, 0.5, 0.1797], ["N", 0.6667, 0.8333, 0.1797], ["N", 0.5, 0.0, 0.1797], ["N", 0.6667, 0.3333, 0.1797], ["N", 0.8333, 0.6667, 0.1797], ["N", 0.8333, 0.1667, 0.1797], ["Ga", 0.0, 0.5, 0.2215], ["Ga", 0.1667, 0.8333, 0.2215], ["Ga", 0.0, 0.0, 0.2215], ["Ga", 0.1667, 0.3333, 0.2215], ["Ga", 0.3333, 0.6667, 0.2215], ["Ga", 0.3333, 0.1667, 0.2215], ["Ga", 0.5, 0.5, 0.2215], ["Ga", 0.6667, 0.8333, 0.2215], ["Ga", 0.5, 0.0, 0.2215], ["Ga", 0.6667, 0.3333, 0.2215], ["Ga", 0.8333, 0.6667, 0.2215], ["Ga", 0.8333, 0.1667, 0.2215], ["N", 0.1667, 0.6667, 0.2351], ["N", 0.3333, 1.0, 0.2351], ["N", 0.1667, 0.1667, 0.2351], ["N", 0.3333, 0.5, 0.2351], ["N", 0.5, 0.8333, 0.2351], ["N", 0.5, 0.3333, 0.2351], ["N", 0.6667, 0.6667, 0.2351], ["N", 0.8333, 1.0, 0.2351], ["N", 0.6667, 0.1667, 0.2351], ["N", 0.8333, 0.5, 0.2351], ["N", 0.0, 0.8333, 0.2351], ["N", 1.0, 0.3333, 0.2351], ["H", 0.3333, 1.0, 0.2568], ["H", 0.1667, 0.1667, 0.2568], ["H", 0.3333, 0.5, 0.2568], ["H", 0.5, 0.8333, 0.2568], ["H", 0.6667, 0.6667, 0.2568], ["H", 0.6667, 0.1667, 0.2568], ["H", 0.8333, 0.5, 0.2568], ["H", 0.0, 0.8333, 0.2568], ["H", 1.0, 0.3333, 0.2568], ["O", 0.2749, 0.675, 0.855], ["O", 0.0545, 0.5484, 0.637], ["Hf", 0.8918, 0.4012, 0.8394], ["O", 0.3323, 0.706, 0.7856], ["N", 0.6773, 0.3524, 0.6417], ["Si", 0.2729, 0.0016, 0.8345], ["Hf", 0.7578, 0.2407, 0.7692], ["O", 0.1445, 0.7005, 0.9038], ["O", 0.1808, 0.7378, 0.6817], ["O", 0.6473, 0.9822, 0.6788], ["Hf", 0.0682, 0.0836, 0.9215], ["N", 0.8527, 0.1694, 0.6434], ["O", 0.918, 0.2334, 0.8443], ["O", 0.7006, 0.3276, 0.8628], ["Hf", 0.8107, 0.9389, 0.6704], ["Si", 0.1842, 0.8501, 0.9174], ["Hf", 0.8072, 0.9197, 0.7581], ["Hf", 0.4685, 0.3226, 0.6612], ["O", 0.9288, 0.4539, 0.9612], ["O", 0.5103, 0.496, 0.6342], ["N", 0.3406, 0.6809, 0.6404], ["O", 0.6729, 0.7979, 0.9626], ["N", 0.4453, 0.5637, 0.8117], ["O", 0.8727, 0.0254, 0.9135], ["O", 0.3089, 0.9437, 0.8059], ["O", 0.2679, 0.27, 0.9212], ["Hf", 0.6647, 0.1614, 0.662], ["N", 0.6138, 0.7255, 0.6919], ["Si", 0.745, 0.952, 0.8905], ["O", 0.0029, 0.1261, 0.6812], ["O", 0.0613, 0.3806, 0.6824], ["N", 0.9086, 0.5745, 0.6828], ["Si", 0.7696, 0.5057, 0.6603], ["O", 0.7662, 0.2556, 0.7027], ["Hf", 0.9995, 0.78, 0.6628], ["O", 0.9585, 0.9256, 0.6396], ["O", 0.6225, 0.8036, 0.9036], ["O", 0.0249, 0.4846, 0.8721], ["O", 0.3498, 0.6782, 0.7067], ["O", 0.1075, 0.4812, 0.7308], ["O", 0.2484, 0.045, 0.7182], ["Hf", 0.5854, 0.5551, 0.7182], ["O", 0.4745, 0.405, 0.8605], ["Si", 0.178, 0.6015, 0.8829], ["Hf", 0.4954, 0.6447, 0.656], ["Hf", 0.4646, 0.3287, 0.9403], ["N", 0.0144, 0.0091, 0.7574], ["O", 0.7873, 0.9613, 0.7178], ["N", 0.379, 0.724, 0.9552], ["O", 0.6868, 0.6908, 0.7506], ["Si", 0.3808, 0.8756, 0.9477], ["O", 0.1092, 0.8982, 0.8437], ["O", 0.7646, 0.3149, 0.8061], ["Si", 0.0645, 0.2259, 0.8473], ["Si", 0.3526, 0.3442, 0.7488], ["O", 0.8274, 0.645, 0.6384], ["O", 0.103, 0.1918, 0.8791], ["O", 0.5259, 0.0396, 0.6352], ["Hf", 0.9492, 0.8436, 0.8682], ["O", 0.0379, 0.0648, 0.9622], ["O", 0.3941, 0.4516, 0.6832], ["O", 0.3851, 0.017, 0.8593], ["O", 0.3621, 0.9315, 0.9158], ["Hf", 0.0732, 0.201, 0.7765], ["Si", 0.1956, 0.6871, 0.6479], ["Hf", 0.7876, 0.0093, 0.8211], ["Hf", 0.931, 0.4337, 0.7068], ["O", 0.6016, 0.9945, 0.8167], ["N", 0.5512, 0.113, 0.7604], ["N", 0.1876, 0.2685, 0.7326], ["O", 0.6599, 0.378, 0.9632], ["O", 0.9504, 0.8721, 0.6929], ["N", 0.219, 0.3789, 0.8427], ["O", 0.5288, 0.2593, 0.9066], ["Hf", 0.463, 0.9397, 0.7862], ["O", 0.3354, 0.1831, 0.6364], ["O", 0.1362, 0.4148, 0.7842], ["O", 0.303, 0.1585, 0.831], ["O", 0.8591, 0.6511, 0.9632], ["O", 0.5129, 0.5041, 0.9097], ["O", 0.5661, 0.8601, 0.7566], ["Hf", 0.2604, 0.5673, 0.8201], ["O", 0.8146, 0.6425, 0.8656], ["O", 0.6715, 0.0491, 0.8861], ["O", 0.034, 0.1251, 0.8192], ["N", 0.407, 0.5214, 0.7437], ["Hf", 0.6616, 0.4721, 0.8837], ["N", 0.8238, 0.9332, 0.8601], ["Hf", 0.2439, 0.4503, 0.7094], ["O", 0.1733, 0.7331, 0.7404], ["Hf", 0.3117, 0.3928, 0.8866], ["O", 0.147, 0.3055, 0.6378], ["O", 0.2617, 0.5325, 0.8997], ["O", 0.4799, 0.4987, 0.9628], ["Hf", 0.5548, 0.1332, 0.88], ["O", 0.6479, 0.4912, 0.6826], ["Hf", 0.0805, 0.0574, 0.7168], ["Si", 0.8174, 0.4999, 0.9499], ["O", 0.3045, 0.2832, 0.7814], ["O", 0.352, 0.1728, 0.9643], ["O", 0.7845, 0.4995, 0.9168], ["Hf", 0.3748, 0.359, 0.8225], ["O", 0.6676, 0.8117, 0.6377], ["N", 0.8526, 0.121, 0.7773], ["O", 0.2101, 0.8445, 0.9552], ["O", 0.5039, 0.0092, 0.9633], ["Hf", 0.5151, 0.6696, 0.7756], ["Hf", 0.5279, 0.6804, 0.9365], ["Hf", 0.5665, 0.8611, 0.7122], ["O", 0.4091, 0.9214, 0.7141], ["Hf", 0.4514, 0.137, 0.7243], ["O", 0.7244, 0.8392, 0.7978], ["Hf", 0.0917, 0.5616, 0.7681], ["Si", 0.2681, 0.7682, 0.7122], ["N", 0.4868, 0.3367, 0.7334], ["Si", 0.016, 0.2499, 0.6588], ["O", 0.5074, 0.1856, 0.6839], ["O", 0.8884, 0.4391, 0.752], ["O", 0.0456, 0.5475, 0.8121], ["O", 0.1679, 0.8158, 0.6353], ["N", 0.0805, 0.9127, 0.907]]}, "structure_after_r2scan": {"lattice_angstrom": [[9.567, 5.524, 0.0], [-9.567, 5.524, 0.0], [0.0, 0.0, 46.91]], "sites_fractional": [["Ga", 0.0065, 0.5043, 0.598], ["Ga", 0.1681, 0.8343, 0.5949], ["Ga", 0.9943, 0.991, 0.6011], ["Ga", 0.1632, 0.3281, 0.5989], ["Ga", 0.3349, 0.6681, 0.5984], ["Ga", 0.3314, 0.1652, 0.5977], ["Ga", 0.4994, 0.4956, 0.5949], ["Ga", 0.6679, 0.8338, 0.598], ["Ga", 0.5023, 0.003, 0.5974], ["Ga", 0.6683, 0.3343, 0.6002], ["Ga", 0.8305, 0.6634, 0.5971], ["Ga", 0.8359, 0.169, 0.6014], ["N", 0.1713, 0.669, 0.583], ["N", 0.3338, 0.0008, 0.5838], ["N", 0.16, 0.1593, 0.5852], ["N", 0.3303, 0.4972, 0.5848], ["N", 0.5018, 0.8341, 0.5845], ["N", 0.5018, 0.3302, 0.5837], ["N", 0.6672, 0.6667, 0.5838], ["N", 0.8345, 0.0012, 0.5859], ["N", 0.6728, 0.1713, 0.5848], ["N", 0.8359, 0.4997, 0.585], ["N", 0.9977, 0.8299, 0.5844], ["N", 0.0001, 0.3345, 0.5851], ["Ga", 0.1674, 0.6665, 0.5422], ["Ga", 0.3341, 0.0008, 0.5425], ["Ga", 0.1651, 0.1652, 0.5436], ["Ga", 0.3318, 0.4994, 0.543], ["Ga", 0.5002, 0.8335, 0.543], ["Ga", 0.5009, 0.3322, 0.5426], ["Ga", 0.6672, 0.6674, 0.5424], ["Ga", 0.8341, 0.0012, 0.5438], ["Ga", 0.6688, 0.1683, 0.5436], ["Ga", 0.8334, 0.4992, 0.5433], ["Ga", 0.9994, 0.8336, 0.5427], ["Ga", 0.9994, 0.3329, 0.5435], ["N", 0.0, 0.5, 0.5291], ["N", 0.1667, 0.8333, 0.5291], ["N", 0.0, 0.0, 0.5291], ["N", 0.1667, 0.3333, 0.5291], ["N", 0.3333, 0.6667, 0.5291], ["N", 0.3333, 0.1667, 0.5291], ["N", 0.5, 0.5, 0.5291], ["N", 0.6667, 0.8333, 0.5291], ["N", 0.5, 0.0, 0.5291], ["N", 0.6667, 0.3333, 0.5291], ["N", 0.8333, 0.6667, 0.5291], ["N", 0.8333, 0.1667, 0.5291], ["Ga", 0.0, 0.5, 0.4874], ["Ga", 0.1667, 0.8333, 0.4874], ["Ga", 0.0, 0.0, 0.4874], ["Ga", 0.1667, 0.3333, 0.4874], ["Ga", 0.3333, 0.6667, 0.4874], ["Ga", 0.3333, 0.1667, 0.4874], ["Ga", 0.5, 0.5, 0.4874], ["Ga", 0.6667, 0.8333, 0.4874], ["Ga", 0.5, 0.0, 0.4874], ["Ga", 0.6667, 0.3333, 0.4874], ["Ga", 0.8333, 0.6667, 0.4874], ["Ga", 0.8333, 0.1667, 0.4874], ["N", 0.1667, 0.6667, 0.4737], ["N", 0.3333, 1.0, 0.4737], ["N", 0.1667, 0.1667, 0.4737], ["N", 0.3333, 0.5, 0.4737], ["N", 0.5, 0.8333, 0.4737], ["N", 0.5, 0.3333, 0.4737], ["N", 0.6667, 0.6667, 0.4737], ["N", 0.8333, 1.0, 0.4737], ["N", 0.6667, 0.1667, 0.4737], ["N", 0.8333, 0.5, 0.4737], ["N", 0.0, 0.8333, 0.4737], ["N", 1.0, 0.3333, 0.4737], ["Ga", 0.1667, 0.6667, 0.432], ["Ga", 0.3333, 1.0, 0.432], ["Ga", 0.1667, 0.1667, 0.432], ["Ga", 0.3333, 0.5, 0.432], ["Ga", 0.5, 0.8333, 0.432], ["Ga", 0.5, 0.3333, 0.432], ["Ga", 0.6667, 0.6667, 0.432], ["Ga", 0.8333, 1.0, 0.432], ["Ga", 0.6667, 0.1667, 0.432], ["Ga", 0.8333, 0.5, 0.432], ["Ga", 0.0, 0.8333, 0.432], ["Ga", 1.0, 0.3333, 0.432], ["N", 0.0, 0.5, 0.4184], ["N", 0.1667, 0.8333, 0.4184], ["N", 0.0, 0.0, 0.4184], ["N", 0.1667, 0.3333, 0.4184], ["N", 0.3333, 0.6667, 0.4184], ["N", 0.3333, 0.1667, 0.4184], ["N", 0.5, 0.5, 0.4184], ["N", 0.6667, 0.8333, 0.4184], ["N", 0.5, 0.0, 0.4184], ["N", 0.6667, 0.3333, 0.4184], ["N", 0.8333, 0.6667, 0.4184], ["N", 0.8333, 0.1667, 0.4184], ["Ga", 0.0, 0.5, 0.3767], ["Ga", 0.1667, 0.8333, 0.3767], ["Ga", 0.0, 0.0, 0.3767], ["Ga", 0.1667, 0.3333, 0.3767], ["Ga", 0.3333, 0.6667, 0.3767], ["Ga", 0.3333, 0.1667, 0.3767], ["Ga", 0.5, 0.5, 0.3767], ["Ga", 0.6667, 0.8333, 0.3767], ["Ga", 0.5, 0.0, 0.3767], ["Ga", 0.6667, 0.3333, 0.3767], ["Ga", 0.8333, 0.6667, 0.3767], ["Ga", 0.8333, 0.1667, 0.3767], ["N", 0.1667, 0.6667, 0.363], ["N", 0.3333, 1.0, 0.363], ["N", 0.1667, 0.1667, 0.363], ["N", 0.3333, 0.5, 0.363], ["N", 0.5, 0.8333, 0.363], ["N", 0.5, 0.3333, 0.363], ["N", 0.6667, 0.6667, 0.363], ["N", 0.8333, 1.0, 0.363], ["N", 0.6667, 0.1667, 0.363], ["N", 0.8333, 0.5, 0.363], ["N", 0.0, 0.8333, 0.363], ["N", 1.0, 0.3333, 0.363], ["H", 0.3333, 1.0, 0.3413], ["H", 0.1667, 0.1667, 0.3413], ["H", 0.3333, 0.5, 0.3413], ["H", 0.5, 0.8333, 0.3413], ["H", 0.6667, 0.6667, 0.3413], ["H", 0.6667, 0.1667, 0.3413], ["H", 0.8333, 0.5, 0.3413], ["H", 0.0, 0.8333, 0.3413], ["H", 1.0, 0.3333, 0.3413], ["Ga", 0.9912, 0.4993, 0.9974], ["Ga", 0.1654, 0.8339, 0.9969], ["Ga", 0.0032, 0.0072, 0.9977], ["Ga", 0.1697, 0.3337, 0.0058], ["Ga", 0.3373, 0.6741, 0.995], ["Ga", 0.3334, 0.1641, 0.0019], ["Ga", 0.5, 0.5008, 0.001], ["Ga", 0.6637, 0.8276, 0.999], ["Ga", 0.5002, 1.0, 0.0012], ["Ga", 0.6638, 0.3389, 0.0013], ["Ga", 0.8324, 0.6673, 0.9999], ["Ga", 0.8318, 0.1655, 0.0054], ["N", 0.1639, 0.665, 0.0104], ["N", 0.3297, 0.9944, 0.0141], ["N", 0.1679, 0.168, 0.0151], ["N", 0.3318, 0.5065, 0.013], ["N", 0.5012, 0.8333, 0.0139], ["N", 0.4974, 0.3337, 0.0154], ["N", 0.6671, 0.6649, 0.0146], ["N", 0.832, 0.9986, 0.0129], ["N", 0.6672, 0.1707, 0.0134], ["N", 0.8326, 0.5007, 0.0152], ["N", 0.0025, 0.8391, 0.0115], ["N", 0.0004, 0.3348, 0.0125], ["Ga", 0.1671, 0.6671, 0.0534], ["Ga", 0.3319, 0.9981, 0.0553], ["Ga", 0.1669, 0.1654, 0.0563], ["Ga", 0.3351, 0.5036, 0.0553], ["Ga", 0.5, 0.8324, 0.0548], ["Ga", 0.4998, 0.3338, 0.056], ["Ga", 0.6674, 0.6664, 0.0554], ["Ga", 0.8329, 0.9975, 0.0553], ["Ga", 0.665, 0.1672, 0.0559], ["Ga", 0.8334, 0.5007, 0.0556], ["Ga", 0.0011, 0.8339, 0.0541], ["Ga", 0.0002, 0.3354, 0.056], ["N", 0.0, 0.5, 0.069], ["N", 0.1667, 0.8333, 0.069], ["N", 0.0, 0.0, 0.069], ["N", 0.1667, 0.3333, 0.069], ["N", 0.3333, 0.6667, 0.069], ["N", 0.3333, 0.1667, 0.069], ["N", 0.5, 0.5, 0.069], ["N", 0.6667, 0.8333, 0.069], ["N", 0.5, 0.0, 0.069], ["N", 0.6667, 0.3333, 0.069], ["N", 0.8333, 0.6667, 0.069], ["N", 0.8333, 0.1667, 0.069], ["Ga", 0.0, 0.5, 0.1107], ["Ga", 0.1667, 0.8333, 0.1107], ["Ga", 0.0, 0.0, 0.1107], ["Ga", 0.1667, 0.3333, 0.1107], ["Ga", 0.3333, 0.6667, 0.1107], ["Ga", 0.3333, 0.1667, 0.1107], ["Ga", 0.5, 0.5, 0.1107], ["Ga", 0.6667, 0.8333, 0.1107], ["Ga", 0.5, 0.0, 0.1107], ["Ga", 0.6667, 0.3333, 0.1107], ["Ga", 0.8333, 0.6667, 0.1107], ["Ga", 0.8333, 0.1667, 0.1107], ["N", 0.1667, 0.6667, 0.1244], ["N", 0.3333, 1.0, 0.1244], ["N", 0.1667, 0.1667, 0.1244], ["N", 0.3333, 0.5, 0.1244], ["N", 0.5, 0.8333, 0.1244], ["N", 0.5, 0.3333, 0.1244], ["N", 0.6667, 0.6667, 0.1244], ["N", 0.8333, 1.0, 0.1244], ["N", 0.6667, 0.1667, 0.1244], ["N", 0.8333, 0.5, 0.1244], ["N", 0.0, 0.8333, 0.1244], ["N", 1.0, 0.3333, 0.1244], ["Ga", 0.1667, 0.6667, 0.1661], ["Ga", 0.3333, 1.0, 0.1661], ["Ga", 0.1667, 0.1667, 0.1661], ["Ga", 0.3333, 0.5, 0.1661], ["Ga", 0.5, 0.8333, 0.1661], ["Ga", 0.5, 0.3333, 0.1661], ["Ga", 0.6667, 0.6667, 0.1661], ["Ga", 0.8333, 1.0, 0.1661], ["Ga", 0.6667, 0.1667, 0.1661], ["Ga", 0.8333, 0.5, 0.1661], ["Ga", 0.0, 0.8333, 0.1661], ["Ga", 1.0, 0.3333, 0.1661], ["N", 0.0, 0.5, 0.1797], ["N", 0.1667, 0.8333, 0.1797], ["N", 0.0, 0.0, 0.1797], ["N", 0.1667, 0.3333, 0.1797], ["N", 0.3333, 0.6667, 0.1797], ["N", 0.3333, 0.1667, 0.1797], ["N", 0.5, 0.5, 0.1797], ["N", 0.6667, 0.8333, 0.1797], ["N", 0.5, 0.0, 0.1797], ["N", 0.6667, 0.3333, 0.1797], ["N", 0.8333, 0.6667, 0.1797], ["N", 0.8333, 0.1667, 0.1797], ["Ga", 0.0, 0.5, 0.2215], ["Ga", 0.1667, 0.8333, 0.2215], ["Ga", 0.0, 0.0, 0.2215], ["Ga", 0.1667, 0.3333, 0.2215], ["Ga", 0.3333, 0.6667, 0.2215], ["Ga", 0.3333, 0.1667, 0.2215], ["Ga", 0.5, 0.5, 0.2215], ["Ga", 0.6667, 0.8333, 0.2215], ["Ga", 0.5, 0.0, 0.2215], ["Ga", 0.6667, 0.3333, 0.2215], ["Ga", 0.8333, 0.6667, 0.2215], ["Ga", 0.8333, 0.1667, 0.2215], ["N", 0.1667, 0.6667, 0.2351], ["N", 0.3333, 1.0, 0.2351], ["N", 0.1667, 0.1667, 0.2351], ["N", 0.3333, 0.5, 0.2351], ["N", 0.5, 0.8333, 0.2351], ["N", 0.5, 0.3333, 0.2351], ["N", 0.6667, 0.6667, 0.2351], ["N", 0.8333, 1.0, 0.2351], ["N", 0.6667, 0.1667, 0.2351], ["N", 0.8333, 0.5, 0.2351], ["N", 0.0, 0.8333, 0.2351], ["N", 1.0, 0.3333, 0.2351], ["H", 0.3333, 1.0, 0.2568], ["H", 0.1667, 0.1667, 0.2568], ["H", 0.3333, 0.5, 0.2568], ["H", 0.5, 0.8333, 0.2568], ["H", 0.6667, 0.6667, 0.2568], ["H", 0.6667, 0.1667, 0.2568], ["H", 0.8333, 0.5, 0.2568], ["H", 0.0, 0.8333, 0.2568], ["H", 1.0, 0.3333, 0.2568], ["O", 0.2647, 0.6664, 0.8558], ["O", 0.0483, 0.5469, 0.6364], ["Hf", 0.8824, 0.3951, 0.8394], ["O", 0.3244, 0.7023, 0.7858], ["N", 0.6695, 0.3528, 0.6414], ["Si", 0.2608, 0.9955, 0.8337], ["Hf", 0.7491, 0.2385, 0.769], ["O", 0.1349, 0.6901, 0.9044], ["O", 0.1709, 0.7353, 0.6815], ["O", 0.6386, 0.9819, 0.6787], ["Hf", 0.0591, 0.0763, 0.9205], ["N", 0.8449, 0.1705, 0.6428], ["O", 0.9095, 0.228, 0.8438], ["O", 0.6883, 0.3149, 0.8625], ["Hf", 0.8015, 0.9374, 0.6705], ["Si", 0.1751, 0.8411, 0.9172], ["Hf", 0.7966, 0.9162, 0.758], ["Hf", 0.4591, 0.3232, 0.662], ["O", 0.926, 0.4539, 0.9607], ["O", 0.5023, 0.4964, 0.6341], ["N", 0.334, 0.6823, 0.6399], ["O", 0.6622, 0.7884, 0.9619], ["N", 0.4333, 0.5576, 0.8117], ["O", 0.8613, 0.0109, 0.9132], ["O", 0.2974, 0.9399, 0.805], ["O", 0.2619, 0.258, 0.9201], ["Hf", 0.6546, 0.1595, 0.662], ["N", 0.6029, 0.7257, 0.6921], ["Si", 0.7349, 0.94, 0.8898], ["O", 0.993, 0.1251, 0.6808], ["O", 0.0519, 0.3805, 0.6822], ["N", 0.8992, 0.5723, 0.6825], ["Si", 0.7608, 0.5055, 0.6601], ["O", 0.7589, 0.2564, 0.7027], ["Hf", 0.9925, 0.7791, 0.6633], ["O", 0.9515, 0.9241, 0.6391], ["O", 0.6096, 0.793, 0.9032], ["O", 0.0146, 0.4738, 0.8726], ["O", 0.3396, 0.6765, 0.7067], ["O", 0.098, 0.4791, 0.7312], ["O", 0.2377, 0.0441, 0.7167], ["Hf", 0.5775, 0.5566, 0.7183], ["O", 0.4664, 0.3972, 0.8602], ["Si", 0.1673, 0.5903, 0.8834], ["Hf", 0.4861, 0.6437, 0.6562], ["Hf", 0.4554, 0.3193, 0.9394], ["N", 0.0037, 0.0075, 0.757], ["O", 0.7777, 0.9608, 0.7178], ["N", 0.3702, 0.7151, 0.9549], ["O", 0.6785, 0.6902, 0.7503], ["Si", 0.3727, 0.867, 0.9473], ["O", 0.0975, 0.8892, 0.8431], ["O", 0.7561, 0.3137, 0.8059], ["Si", 0.0547, 0.2181, 0.847], ["Si", 0.3434, 0.3421, 0.7484], ["O", 0.8228, 0.6449, 0.638], ["O", 0.0929, 0.1859, 0.8791], ["O", 0.5191, 0.0398, 0.6347], ["Hf", 0.9387, 0.8321, 0.8679], ["O", 0.0345, 0.0694, 0.9618], ["O", 0.3827, 0.4513, 0.6828], ["O", 0.374, 0.0118, 0.8585], ["O", 0.3536, 0.9214, 0.9152], ["Hf", 0.0637, 0.197, 0.7767], ["Si", 0.1877, 0.6855, 0.6477], ["Hf", 0.7762, 0.0043, 0.8209], ["Hf", 0.9222, 0.434, 0.7072], ["O", 0.5922, 0.9945, 0.8168], ["N", 0.5432, 0.1102, 0.7599], ["N", 0.1785, 0.2667, 0.7322], ["O", 0.655, 0.3717, 0.9627], ["O", 0.9384, 0.8701, 0.6925], ["N", 0.2103, 0.3705, 0.8423], ["O", 0.5214, 0.249, 0.9065], ["Hf", 0.4551, 0.9381, 0.786], ["O", 0.3335, 0.1874, 0.6359], ["O", 0.1269, 0.4117, 0.7841], ["O", 0.2881, 0.1513, 0.8305], ["O", 0.8487, 0.6459, 0.9622], ["O", 0.505, 0.4946, 0.9094], ["O", 0.5557, 0.8581, 0.7567], ["Hf", 0.2495, 0.5611, 0.8202], ["O", 0.8064, 0.6298, 0.8645], ["O", 0.6624, 0.0377, 0.8848], ["O", 0.0224, 0.1162, 0.819], ["N", 0.3988, 0.5197, 0.7437], ["Hf", 0.6527, 0.4606, 0.8828], ["N", 0.8139, 0.9212, 0.8596], ["Hf", 0.2337, 0.4495, 0.7096], ["O", 0.1619, 0.73, 0.7401], ["Hf", 0.3019, 0.3834, 0.8858], ["O", 0.1377, 0.3044, 0.6375], ["O", 0.2516, 0.5212, 0.9001], ["O", 0.4703, 0.4891, 0.9627], ["Hf", 0.5438, 0.121, 0.8796], ["O", 0.6386, 0.4945, 0.6818], ["Hf", 0.07, 0.0561, 0.7165], ["Si", 0.811, 0.4949, 0.9491], ["O", 0.2982, 0.2812, 0.7809], ["O", 0.3468, 0.1645, 0.9642], ["O", 0.7784, 0.4918, 0.916], ["Hf", 0.3683, 0.354, 0.8219], ["O", 0.6588, 0.8106, 0.6375], ["N", 0.8432, 0.1177, 0.7777], ["O", 0.2036, 0.8379, 0.9552], ["O", 0.4972, 0.001, 0.9627], ["Hf", 0.5045, 0.6673, 0.7761], ["Hf", 0.5176, 0.669, 0.9357], ["Hf", 0.5578, 0.8626, 0.7125], ["O", 0.398, 0.9195, 0.7136], ["Hf", 0.4408, 0.1352, 0.724], ["O", 0.7113, 0.8344, 0.7979], ["Hf", 0.0815, 0.5591, 0.7684], ["Si", 0.2581, 0.7659, 0.7121], ["N", 0.4751, 0.3336, 0.7319], ["Si", 0.0069, 0.2499, 0.6588], ["O", 0.4994, 0.1847, 0.6837], ["O", 0.8788, 0.439, 0.7522], ["O", 0.0364, 0.5418, 0.8127], ["O", 0.1599, 0.8142, 0.6351], ["N", 0.0721, 0.9045, 0.9066]]}, "definitions": "The barrier for holes is the channel's valence edge less the insulator's, and that for electrons is the insulator's conduction edge less the channel's. By our own rule, the glass's valence edge passes over one filled level for every 20 anions, which in oxides usually puts it 0.2 to 0.7 eV under the highest, and with nitrogen can put it further. Its conduction edge passes over up to as many empty levels that are spread over fewer than ten atoms.", "run_times": ["r²SCAN and HSE06 on the channel's crystal (4 atoms): 11 s on 16 vCPUs (Intel Xeon).", "melt, quench and vibrations of the glass with PET-MAD, 6 runs (104 atoms): 2,120 to 2,513 s each on 4 vCPUs (AMD EPYC).", "r²SCAN relaxation of the glass in the DFT code, 6 runs (104 atoms): 270 to 1,382 s each on 16 vCPUs (Intel Xeon).", "levels of the glass in the DFT code, once with HSE06 and twice with dielectric-dependent PBE0, 6 runs (104 atoms): 652 to 1,276 s each on 16 vCPUs (Intel Xeon).", "melt and quench of the insulator on the channel with PET-MAD, 10 runs (289 atoms): 601 to 1,875 s each on 16 vCPUs (AMD EPYC, Intel Xeon).", "r²SCAN relaxation of the stack in the DFT code, 10 runs (379 atoms): 541 to 1,577 s each on 16 vCPUs (Intel Xeon)."]}